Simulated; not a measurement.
{"formula": "Mg2GeSiN4", "space_group": "Pmn2_1", "property": "point defect", "of": {"defect": "Li on Mg's site"}, "method": {"name": "HSE06 supercell at one k-point, with the atoms held where r²SCAN left them after a search in PBEsol, and corrected for its size", "program": "VASP 6.6.1, with our DFT code for the band gap and the permittivities, and pydefect 0.10.1 for the correction", "known_error": "Only two deep acceptors' levels were checked, which were 0.06 and 0.13 eV deeper than measured; it binds localised holes less deeply than our study in r²SCAN, by up to 2 eV in the widest gaps."}, "notes": ["Charges from +1 to −1 were calculated, in a supercell of 64 atoms whose images lie 9.8 Å apart. There, at one mean-value k-point, away from Γ, VASP relaxed nine defect structures with PBEsol, and then, with r²SCAN, the best at each charge that the defect held. A relaxation stops, often at its first step in the second functional, once it is predicted to gain under 4 meV more in the first or 8 meV in the second, and that gain is counted. One that runs out of steps may have up to 50 meV left. The size correction (after Kumagai and Oba) uses a static permittivity of 7.2 to 9.1 by axis.", "Only the nearest neighbours are listed, so longer bonds may be left out.", "The remaining notes are on the crystal's structure and ground state.", "The gap in r²SCAN is typically 20 to 30% too narrow, by our tests."], "caution": "Some of these results are doubtful; see the notes after them.", "structure": {"cell": {"a": 6.137, "b": 5.701, "c": 5.083}, "sites": [["Mg", "4b", 0.2497, 0.1688, 0], ["Ge", "2a", 0, 0.3494, 0.4904], ["Si", "2a", 0, 0.657, 0.99], ["N", "2a", 0, 0.377, 0.1261], ["N", "2a", 0, 0.6393, 0.6487], ["N", "4b", 0.2395, 0.8121, 0.0858]], "relaxed_in": "r²SCAN", "starting_structure": "a calculated one from the Alexandria database"}, "values": {"host_band_gap_eV": 3.97, "stable_charges": [0, -1], "further_charges_may_be_stable": true, "transition_levels": [{"charges": "0/-1", "above_valence_band_eV": 0.9, "below_conduction_band_eV": 3.07}]}, "ground_state": {"method": "r²SCAN", "program": "our DFT code", "energy_above_hull_meV_per_atom": 55, "magnetic_order": "none"}, "notes_on_the_results": {"notes": ["VASP then ran HSE06 on three of the defect's structures and on the perfect cell, with the atoms held. Those are the states that were stable in r²SCAN or might become so, and the hybrid hasn't tested any other charge. The valence-band top is the perfect cell's highest level, moved by r²SCAN's step from its k-point to the true top, and the gap of 4.0 eV is HSE06's by our DFT code.", "As the Fermi level rises through the gap, the defect's charge goes from 0 to −1. (0/−1) lies 0.90 eV above the valence-band top and 3.07 eV below the conduction-band bottom. No positive state was found to be stable in the gap (but no starting structure put a second hole into the first one's distortion).", "Counting from the valence-band top, the study from r²SCAN's energies, in the same gap, has (0/−1) at 1.13 eV. That study's energy at a charge of 0 isn't plain r²SCAN's, whose self-interaction tends to spread a carrier. The trapped hole's energy is taken from its orbital, as calculated in the same structure without that carrier.", "At a charge of −1, it has 4 N at 2.00 to 2.12 Å, where Mg had 4 N at 2.03 to 2.11 Å. At a charge of 0, with one unpaired electron and 74% of the atoms' spin on two N, it has 4 N at 2.04 to 2.09 Å, where Mg had 4 N at 2.03 to 2.11 Å.", "With self-interaction taken out, the study in r²SCAN traps a hole 1.13 eV from the valence-band top, at a charge of 0. Methods can differ by half an eV or more on such a carrier, even on one structure.", "HSE06 often makes so wide a gap too narrow, by a few tenths of an eV or, in the widest, by over 2 eV, so levels may lie further from one edge or both than is given, and one just inside the true gap may be missed."]}, "run_times": {"this_property": ["Our DFT code, r²SCAN single point (16 atoms, 54 k-points): 10 s on 4 vCPUs (Intel Xeon 6975P-C).", "Our DFT code, HSE06 single point (16 atoms, 36 k-points): 36 s on 16 vCPUs (Intel Xeon).", "Our DFT code, r²SCAN single point with band energies (16 atoms, 108 k-points, bands at 4 k-points): 10 s on 4 vCPUs (AMD EPYC 9R45).", "Our DFT code, r²SCAN DFPT Γ-point phonons, permittivity and Born charges with their ground state (16 atoms, 54 k-points, further k-points of its own for the field's response): 78 s on 4 vCPUs (AMD EPYC 9R45).", "pydefect, finite-size charge corrections, 15 runs: 2 to 3 s each on 4 vCPUs, summing to 37 s.", "Its runs, timed or not, include those on the perfect crystal, and the semilocal search for the defect's structures."]}}